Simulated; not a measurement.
{"formula": "Sr5Ca2", "space_group": "C2/m", "property": "magnetic ground state among collinear orders", "method": {"name": "r²SCAN", "program": "dft", "known_error": "On metals with no moment on V to Ni or in an f shell in our tests, it told rightly whether a magnet has a net moment or is an antiferromagnet in 4 of 7, gave moments to 7 of 18 that have no magnetic order, and made weak magnets' moments several times too large. Its competing phases and elements may have used any of our builds. Put on one zero, their energies agreed within 0.13 meV per atom in nine of ten, but about one magnetic run in fifty ended in another state."}, "notes": ["The moments are spins alone, and a site's is that within a sphere whose radius is about 0.4 of its atom's shortest bond.", "A label such as Sr1 counts that element's sites, in the structure's order."], "caution": "Some of these results are doubtful; see the notes after them.", "values": {"magnetic_order": "ferromagnetic", "kind_of_order_is_decided_in_this_method": false, "net_moment_μB_per_formula_unit": 1.15, "magnetisation_T": 0.036, "site_moments_μB": {"Sr1": 0.07, "Sr2": 0.06, "Sr3": 0.07, "Ca": 0.06}, "spin_polarisation_at_fermi_level_percent": -18, "list_of_orders": [{"order": "parallel spins", "energy_meV_per_magnetic_atom": 0}, {"order": "no moments", "energy_meV_per_magnetic_atom": 3.1}]}, "structure": {"cell": {"a": 13.336, "b": 5.924, "c": 9.414, "beta": 97.91}, "sites": [["Sr", "2a", 0, 0, 0], ["Sr", "4i", 0.1404, 0, 0.4293], ["Sr", "4i", 0.286, 0, 0.8572], ["Ca", "4i", 0.4285, 0, 0.29]], "relaxed_in": "r²SCAN", "starting_structure": "a calculated one from the Alexandria database"}, "ground_state": {"method": "r²SCAN", "program": "dft", "energy_above_hull_meV_per_atom": 25}, "notes_on_the_results": {"notes": ["By their coarse meshes of k-points, the list's energies can be several meV off.", "The polarisation is averaged over about 0.1 eV, and is negative since it favours the minority spin.", "The magnetic order is undecided, since the lowest states are too close to rank with confidence. One of them has no moments, and the values are for another. DFT often gives a metal weak moments that the real one lacks, so this one's may not be real.", "This is the lowest state found from seven collinear starts. The list's distances and energies, per Sr or Ca atom, are from rougher runs with fewer k-points, on the structure relaxed from parallel spins. With the two compared states relaxed and with the full k-points, the best other state lies 3.0 meV per Sr or Ca atom higher."]}}